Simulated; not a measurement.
{"formula": "Pb3SnTe4", "space_group": "P4/mmm", "property": "point defect", "of": {"defect": "Sn vacancy"}, "method": {"name": "r²SCAN+rVV10 supercell at one k-point, searched from several starting structures in PBEsol, corrected for its size, and set against HSE06's band edges", "program": "VASP 6.6.1, with our DFT code for the band edges and the permittivity, and pydefect 0.10.1 for the correction", "known_error": "This sort of defect wasn't checked systematically, but donors' levels deeper than 0.1 eV were 0.4 eV from measured ones on average, and anion vacancies' 0.6 eV; formation energies were 0.5 eV off for Schottky and Frenkel pairs, nearly all in halides, and a like calculation of neutral oxygen vacancies was 0.8 eV off."}, "notes": ["At the higher charges, the vacancy's holes can bond the anions around it in many ways. So further starting structures brought those anions together, or moved one towards the empty site. The most promising new structures, if any, were also relaxed in r²SCAN+rVV10, and count where it finds them clearly lower. A still lower one isn't ruled out.", "The remaining notes are on the crystal's structure and ground state.", "Without spin–orbit coupling, the gap in r²SCAN+rVV10 of a compound of Pb, Bi or Po can be far wider than the real one, as it is in PbTe and Bi₂Te₃.", "With spin–orbit coupling a gap in r²SCAN+rVV10 is usually too narrow, so it needn't be nearer the real one than the gap without."], "caution": "Some of these results are doubtful; see the notes after them.", "structure": {"cell": {"a": 4.563, "c": 12.904}, "sites": [["Pb", "1a", 0, 0, 0], ["Pb", "2h", 0.5, 0.5, 0.2508], ["Sn", "1b", 0, 0, 0.5], ["Te", "1c", 0.5, 0.5, 0], ["Te", "1d", 0.5, 0.5, 0.5], ["Te", "2g", 0, 0, 0.2534]], "relaxed_in": "r²SCAN+rVV10", "starting_structure": "a calculated one from the Materials Project"}, "values": {"host_band_gap_eV": 0.65, "stable_charges": [0, -1, -2], "transition_levels": [{"charges": "0/-1", "above_valence_band_eV": 0.0, "below_conduction_band_eV": 0.65, "kind": "shallow acceptor"}, {"charges": "-1/-2", "above_valence_band_eV": 0.0, "below_conduction_band_eV": 0.65, "kind": "shallow acceptor"}], "formation_energy_with_fermi_level_at_valence_band_top_eV": {"0": 0.28, "-1": 0.28, "-2": 0.29}, "formation_energy_with_fermi_level_in_mid_gap_eV": -0.36, "growth_for_these_energies": {"favours_the_defect": "most", "chemical_potentials_from_elements_at_0_K_eV": {"Sn": -0.49}, "in_equilibrium_with": ["solid SnTe from the Materials Project", "solid Sn₄Te₅ (structure by analogy)"]}, "opposite_growth": {"chemical_potentials_from_elements_at_0_K_eV": {"Sn": 0.0}, "in_equilibrium_with": ["elemental Sn"], "adds_to_formation_energy_eV": 0.49}}, "ground_state": {"method": "r²SCAN+rVV10", "program": "our DFT code", "energy_above_hull_meV_per_atom": 5, "magnetic_order": "none"}, "notes_on_the_results": {"notes": ["Charges from +2 to −4 were calculated, in a supercell of 48 atoms whose images lie 10.2 Å apart. There, at one mean-value k-point, away from Γ, VASP relaxed 27 defect structures with PBEsol, and then, with r²SCAN+rVV10, the best at each charge that the defect held. A relaxation stops, often at its first step in the second functional, once it is predicted to gain under 4 meV more in the first or 8 meV in the second, and that gain is counted. One that runs out of steps may have up to 50 meV left. The size correction (after Kumagai and Oba) uses a static permittivity taken as over 200. In our DFT code's perturbation theory with r²SCAN a polar vibration is imaginary, at 43i cm⁻¹, perhaps only for want of k-points, and that vibration is taken as real and very soft. That functional gives this crystal a direct gap of only 0.54 eV, so the permittivity is a rough one, from a coarse k-mesh that avoids the points of high symmetry.", "Aligned by the mean electrostatic potential, HSE06's valence-band top lies 0.12 eV below r²SCAN+rVV10's, and its conduction-band bottom 0.02 eV above r²SCAN+rVV10's, whose gap is 0.51 eV with the supercell's settings. Spin–orbit coupling is left out, and may narrow that gap by up to about 1 eV. Unless it is said below, a deep level stays put while those edges move, so its depth changes by that edge's shift.", "The level (0/−1) is shallow: no deeper state of its hole was found by a search that began in PBEsol, and a hydrogen-like model with a calculated band mass of 0.12 free-electron masses binds it by under 0.01 eV. The level (−1/−2) is shallow: no deeper state of its hole was found by a search that began in PBEsol, and a hydrogen-like model with a calculated band mass of 0.12 free-electron masses binds it by under 0.01 eV.", "At a charge of −2, its 6 nearest Te (at first 3.18 to 3.23 Å away) move by under 0.05 Å on average.", "These energies put the crystal 5 meV per atom above its competing phases of other formulas, which is within the functional's error, so it is taken as level with them, which narrows the chemical potentials' range or fixes them.", "With the Fermi level at the valence-band top, the formation energy is 1.68 eV at a charge of +2 and 1.71 eV at +1. By these runs those charges are never stable, and in a larger cell the defect may not keep them.", "With the Fermi level less than 0.51 eV below the conduction-band bottom its energy is below zero, so it would form until it had pushed the Fermi level back."]}, "run_times": {"this_property": ["Our DFT code, r²SCAN single point, 2 runs (8 atoms): 5 s (32 k-points) and 6 s (128 k-points) on 4 vCPUs (AMD EPYC).", "Our DFT code, r²SCAN single point with band energies, 3 runs (8 atoms): from 7 s (100 k-points, bands at 4 k-points) to 12 s (147 k-points, bands at 4 k-points) on 4 vCPUs (AMD EPYC), summing to 31 s.", "Our DFT code, HSE06 single point with band energies (8 atoms, 72 k-points, bands at 1 k-point): 80 s on 16 vCPUs (AMD EPYC).", "Our DFT code, r²SCAN DFPT permittivity and Born charges with their ground state (8 atoms, 36 k-points): 11 min on 4 vCPUs (Intel Xeon Platinum 8259CL).", "Our DFT code, r²SCAN DFPT Γ-point phonons with their ground state (8 atoms, 36 k-points): 23 min on 4 vCPUs (Intel Xeon Platinum 8488C).", "pydefect, finite-size charge corrections, 24 runs: 2 to 4 s each on 4 vCPUs, summing to 55 s.", "Its runs, timed or not, include those on the perfect crystal, and any on an element, but not those behind its hull of competing phases."]}}